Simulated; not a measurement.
{"formula": "Li4PdCrO6", "space_group": "C2", "property": "refractive index and optical absorption", "method": {"name": "r²SCAN by independent particles, moved to HSE06's gap, without excitons, local fields, phonons or spin–orbit coupling", "program": "dft", "known_error": "We have no test on magnets, and in our tests on 54 other crystals with direct gaps over 1.2 eV, it missed the refractive index measured below the gap by 3% on average."}, "notes": ["HSE06 can hold up moments and open a false gap in a compound that is really a metal, as many with one d electron or a mixed valence are.", "The onsets share the error of HSE06's gap. In our tests on 44 magnetic insulators of 3d metals, HSE06 missed the measured gap, mostly an edge of absorption, by 0.7 eV on average, and was usually too wide.", "Coordinates of k are in the reciprocal axes of the conventional cell.", "The remaining notes are on the crystal's structure and ground state.", "r²SCAN can choose the wrong magnetic order, or give one to a crystal that really has none."], "caution": "Some of these results are doubtful; see the notes after them.", "values": {"refractive_index_at_long_wavelengths": 2.32, "electronic_permittivity": 5.4, "refractive_index_at_589_nm": 2.51, "refractive_index_at_589_nm_by_polarisation": {"nearly perpendicular to the ab plane": 2.25, "along b": 2.53, "at 5° from a": 2.73}, "birefringence_at_long_wavelengths": 0.314, "birefringence_at_589_nm": 0.484, "abbe_number": null, "onset_of_direct_absorption_at_1_per_μm_eV": 2.44, "onset_above_band_gap_eV": 0.05, "onset_of_direct_absorption_at_10_per_μm_eV": 2.59, "direct_absorption_at_589_nm_per_μm": 0, "efficiency_of_an_ideal_solar_cell_0.5_μm_thick_by_direct_absorption_percent": 11.3}, "structure": {"cell": {"a": 5.025, "b": 8.718, "c": 5.045, "beta": 109.19}, "sites": [["Li", "2a", 0, 0, 0], ["Li", "2a", 0, 0.3261, 0], ["Li", "2a", 0, 0.6731, 0], ["Li", "2b", 0, 0.1697, 0.5], ["Pd", "2b", 0, 0.8336, 0.5], ["Cr", "2b", 0, 0.5023, 0.5], ["O", "4c", 0.2255, 0.6608, 0.7312], ["O", "4c", 0.2327, 0.4905, 0.2725], ["O", "4c", 0.2451, 0.3445, 0.7328]], "relaxed_in": "r²SCAN", "starting_structure": "a calculated one from the Open Quantum Materials Database"}, "ground_state": {"method": "r²SCAN", "program": "dft", "energy_above_hull_meV_per_atom": 50, "magnetic_order": "ferromagnetic", "kind_of_order_is_decided_in_this_method": false}, "notes_on_the_results": {"notes": ["Every transition is moved up by 1.95 eV, which makes the least direct gap 2.44 eV, as in HSE06. The band gap in HSE06 is 2.40 eV, and without phonons nothing is absorbed between the two.", "The transition across r²SCAN's least direct gap, at the zone-boundary point k = (0.5, 0.5, −0.5), is weak: its Kane energy 2|p|²/m is 0.01 eV, as a mean over polarisations. No transition at that point up to 3.0 eV higher has a mean Kane energy of 1 eV.", "The polarisations' onsets lie close together: their spread, from where one reaches 1 per μm to where all do, is 0.03 eV.", "Up to 9 eV, the mean ε₂, smoothed by 0.1 eV, has peaks of 2.1 at 2.6 eV, 2.9 at 3.4 eV, 8.1 at 5.8 eV and 6.1 at 7.3 eV.", "The mean index rises by 0.2164 from 656 to 486 nm, for an Abbe number of 7.0, which doesn't count, since the crystal absorbs at or near those wavelengths.", "Sunlight (AM1.5G) offers 7.6 mA/cm² above the band gap of 2.40 eV, of which a film 500 nm thick on a mirror, with no reflection at its front, absorbs 5.9. With only the radiative loss of a perfect absorber with that gap, a film's efficiency would be 11.3%. That is as uncertain as the absorption near the edge.", "The shift exceeds the gap that it corrects, so the strength of the absorption near the edge is uncertain. Where that absorption is strong, the index is uncertain too, even at long wavelengths. In a magnet one shift for all transitions is crude, and those within an ion's own shell, which colour many such crystals, are missing.", "The remaining notes are on the crystal's structure and ground state.", "The magnetic order is undecided, since the lowest states are too close to rank with confidence.", "The gap depends on the order: in r²SCAN and on the same k-points, another state, with opposed spins and no net moment, has a gap that is 0.09 eV wider.", "Without a U, the gap in r²SCAN of a compound with moments on an open d shell can be several times too narrow."]}, "run_times": {"this_property": ["HSE06 single point with band energies (12 atoms, 4×4×4 k-mesh, bands at 4 k-points, spin-polarised): 20 s on 16 vCPUs (AMD EPYC).", "r²SCAN single point with independent-particle optics (12 atoms, 450 k-points, 79 bands, k·p interpolation between the k-points, spin-polarised): 91 s on 16 vCPUs (Intel Xeon).", "r²SCAN single point with independent-particle optics (12 atoms, 450 k-points, 1 k-point for the optics, 24 empty bands, spin-polarised): 40 s on 16 vCPUs (AMD EPYC).", "Together these used 40 vCPU-minutes."]}}